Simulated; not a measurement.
{"formula": "CuSc2SbO6", "space_group": "R3", "property": "Bader charges", "method": {"name": "r²SCAN, with Bader's analysis of the density", "program": "our DFT code", "known_error": "In our tests on over 100 crystals, our DFT code's and VASP's mean charges of an element differed by 0.01 e in the median, and by about 0.3 e at most, in perchlorates, where our DFT code's match a calculation with all the electrons."}, "notes": ["A Bader charge is not an oxidation state: in a salt it's usually smaller, and in an alloy it also counts how the atoms share the space.", "Our own script averages the atoms' charges, and gives any maximum of the density on a bond between two like atoms of a non-metal or metalloid to those atoms.", "The values leave out spin–orbit coupling.", "The remaining notes are on the crystal's structure and ground state.", "r²SCAN binds monovalent Cu in oxides too weakly against divalent Cu and the metal, by about 0.1 eV for each Cu atom in our test against measurement. So it makes Cu₂O unstable against CuO and Cu, though the real one is stable.", "r²SCAN puts Cu's and Ag's filled d levels too high, so such a compound's gap is typically 0.8 to 1.5 eV too narrow, and can close."], "structure": {"cell": {"a": 5.327, "c": 14.612}, "sites": [["Cu", "3a", 0, 0, 0], ["Sc", "3a", 0, 0, 0.2355], ["Sc", "3a", 0, 0, 0.7454], ["Sb", "3a", 0, 0, 0.4379], ["O", "9b", 0.0045, 0.3464, 0.1673], ["O", "9b", 0.0233, 0.7262, 0.3453]], "relaxed_in": "r²SCAN", "starting_structure": "a calculated one from the Alexandria database"}, "values": {"mean_charges_e": {"Cu": 0.74, "Sc": 2.13, "Sb": 2.99, "O": -1.33}, "mean_basin_volumes_Å3": {"Cu": 13.1, "Sc": 8.6, "Sb": 9.1, "O": 13.4}}, "ground_state": {"method": "r²SCAN", "program": "our DFT code", "energy_above_hull_meV_per_atom": 103, "magnetic_order": "none"}, "run_times": {"this_property": ["Our DFT code, r²SCAN single point with Bader charges (10 atoms, 7×7×7 k-mesh): 22 s on 4 vCPUs (Intel Xeon)."]}}